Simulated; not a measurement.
{"formula": "Zn2SiO4", "space_group": "Pnma", "property": "band gap", "method": {"name": "HSE06, without phonons or spin–orbit coupling, but for the values that name the coupling", "program": "dft"}, "notes": ["The remaining notes are on the crystal's structure and ground state.", "The measured crystal that matches it was made under high pressure, and may be only metastable at normal pressure.", "A real form can lie above another if it is made at high pressure or temperature. DFT can also misrank two forms, as r²SCAN puts rutile above anatase, and hcp Co above bcc."], "caution": "The crystal's structure or ground state is in some doubt; see the notes after the results.", "structure": {"cell": {"a": 10.277, "b": 6.659, "c": 5.064}, "sites": [["Zn", "8d", 0.156, 0.0004, 0.1757], ["Si", "4c", 0.4079, 0.25, 0.1768], ["O", "4c", 0.0607, 0.25, 0.2384], ["O", "4c", 0.3877, 0.25, 0.8568], ["O", "8d", 0.1628, 0.5498, 0.7951]], "relaxed_in": "r²SCAN", "starting_structure": "a measured one from the Crystallography Open Database"}, "values": {"band_gap_eV": 4.71, "gap_type": "direct", "valence_top_at": "Γ", "conduction_bottom_at": "Γ", "least_direct_gap_eV": 4.71, "band_gap_with_spin_orbit_eV": 4.71}, "measured": ["Measured on Zn2SiO4 (willemite, R-3): band gap 5.4 eV."], "ground_state": {"method": "r²SCAN", "program": "dft", "energy_above_hull_meV_per_atom": 14, "band_gap_eV": 3.37, "magnetic_order": "none"}, "notes_on_the_results": {"notes": ["Spin–orbit coupling doesn't change the gap in r²SCAN on this structure, and so is taken not to change HSE06's.", "The remaining notes are on the crystal's structure and ground state.", "The crystal lies 14 meV per atom above another structure of this formula, a measured one (COD 9007627) in space group R-3."], "on_the_method": {"known_error": "In our tests on crystals other than halides to which it gave 4 to 6 eV, HSE06 missed 14 measured band gaps by 0.4 eV on average, nearly always too narrow, and 28 edges of absorption by as much, either way."}}, "run_times": {"this_property": ["HSE06 single point (28 atoms, 18 k-points): 1.9 min on 16 vCPUs (Intel Xeon).", "r²SCAN+SOC single point with band energies (28 atoms, 36 k-points, with a search for the band edges): 5.9 min on 16 vCPUs (AMD EPYC).", "Together these used 2.1 vCPU-hours.", "Of these, the runs added for a study of the band edges with spin–orbit coupling used 94 vCPU-minutes."]}}